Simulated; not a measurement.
{"formula": "KLiCeBr5", "space_group": "C2/c", "property": "effective masses", "method": {"name": "r²SCAN+U without spin–orbit coupling or phonons, as the bare bands' conductivity masses, averaged over each edge's carriers at 300 K", "program": "The DFT code and BoltzTraP2 26.3.1", "known_error": "Our tests don't cover masses that fail their checks, or that are from a gap under 0.1 eV."}, "notes": ["Carrier masses, by BoltzTraP2 on the DFT code's bands in r²SCAN+U without spin–orbit coupling, whose gap is 2.13 eV. They are averaged over the carriers in all of a band edge's valleys at 300 K, with one relaxation time. Below, k is in the reciprocal axes of the conventional cell. The figures in these notes are only a guide, and aren't given as values.", "Values are capped at 50 mₑ. A heavier mass is only rough, and the interpolation's noise can make it far too light.", "These masses can depend strongly on the U, and with the same U two codes differed by a quarter in one of our tests. Real carriers in such a crystal may hop as small polarons, which are left out.", "The remaining notes are on the crystal's structure and ground state.", "In our tests on UO₂, CeO₂ and CeF₃, the gap in r²SCAN+U was about 1 to 3 eV too narrow (against the measured gaps in Chen and Kaltsoyannis, J. Phys. Chem. C 126, 11426, 2022; Lukens et al., Chemical Science, 2023; and Itoh et al., Journal of Luminescence, 2009).", "r²SCAN+U can choose the wrong magnetic order, or give one to a crystal that really has none."], "caution": "Some of these results are doubtful; see the notes after them.", "structure": {"cell": {"a": 9.283, "b": 12.752, "c": 10.605, "beta": 112.54}, "sites": [["K", "4e", 0, 0.3622, 0.25], ["Li", "4e", 0, 0.6893, 0.25], ["Ce", "4a", 0, 0, 0], ["Br", "4e", 0, 0.0995, 0.25], ["Br", "8f", 0.1287, 0.199, 0.6278], ["Br", "8f", 0.1806, 0.4309, 0.9381]], "relaxed_in": "r²SCAN+U (U = 1 eV on Ce)", "starting_structure": "a calculated one from the Alexandria database"}, "values": {"electron_mass_mₑ": null, "hole_mass_mₑ": null}, "ground_state": {"method": "r²SCAN+U", "program": "dft", "energy_above_hull_meV_per_atom": 43, "magnetic_order": "antiferromagnetic", "kind_of_order_is_decided_in_this_method": false}, "notes_on_the_results": {"notes": ["Electrons, whose edge lies at the zone-boundary point k = (0.5, 0.5, −0.5): 110 mₑ at 8° from c, 260 along b and 440 at 8° from the normal to the bc plane, with a harmonic mean of 200. Their density-of-states mass, with all bands and valleys, is 28.3 mₑ. At the edge's own wavevector, the next band of its spin lies 0.03 eV higher. Among the states within 0.1 eV of the edge, that vertical distance falls to about 0.02 eV.", "Holes, whose edge lies at the zone-boundary point k = (0.5, 0.5, −0.5): over 85000 mₑ in all directions. Their density-of-states mass, with all bands and valleys, is 26.3 mₑ. At the edge's own wavevector, the next band of its spin lies 1.37 eV lower. Among the states within 0.1 eV of the edge, that vertical distance falls to about 1.30 eV.", "The interpolation failed our checks on a uniform k-mesh of 100 points, so these masses are from one of 6,000, with any finer points near the band edges.", "These masses aren't settled, since they fail our usual checks: the holes' interpolated slopes are too far from the calculated ones.", "The remaining notes are on the crystal's structure and ground state.", "The magnetic order is undecided, since the lowest states are too close to rank with confidence."]}, "run_times": {"this_property": ["r²SCAN+U single point with band energies, 44 runs (16 atoms, 84 k-points, spin-polarised): from 1.7 min (bands at 40 k-points) to 8.9 min (bands at 544 k-points) on 16 vCPUs (Intel Xeon), summing to 3.6 h.", "BoltzTraP2, band interpolation and Boltzmann transport, 3 runs (16 atoms, 8 bands): from 4 s (51 irreducible k-points) to 4 s (446 irreducible k-points) on 4 vCPUs (AMD EPYC), summing to 12 s.", "BoltzTraP2, band interpolation and Boltzmann transport, 2 runs (16 atoms, 8 bands): 26 s (3,173 irreducible k-points) and 3.6 min (8,948 irreducible k-points) on 32 vCPUs.", "Together these used 60 vCPU-hours."]}}